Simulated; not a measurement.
{"material": "ScNiSn", "space_group": "Pnma (62)", "method": "Plane-wave PAW DFT in our DFT code, on a perfect, fully ordered crystal, which may really be disordered, or stable only at another pressure or temperature. The main method, r²SCAN, relaxed it at 0 K within its space group, and searched its primitive cell for a lower electronic or magnetic state. Its Fermi surface is in r²SCAN, PBEsol, LAK (the meta-GGA of Lebeda, Aschebrock and Kümmel), HSE06 and r²SCAN with spin–orbit coupling, all from that structure and any moments, with no further search. Spin–orbit coupling is left out unless it's named. The interpolated bands were cut into sheets at a row of energies, for a thermal mean at 295 K, and Chambers's formula was summed over the electrons' semiclassical orbits on them, without magnetic breakdown. Except in any section on phonons, the scattering isn't calculated. Every state is assumed to have either the same mean free path λ or the same relaxation time, whose size then cancels from the weak-field Hall coefficient. In r²SCAN with spin–orbit coupling the sheets are the program's coarser ones, since the run with the usual ones failed. The Hall tensors for assumed scattering in r²SCAN with spin–orbit coupling, at 295 K, and any bands' parts of them, come instead from further runs, in which our own code summed the weak-field limit of Chambers's formula over the sheets' triangles, with no orbits. Those sheets were cut at the usual accuracy, though in r²SCAN with spin–orbit coupling without the program's optional refinement.", "definitions": "The Hall tensor R is that of E = (R B) × J, and is negative for electrons. Its mean is a third of its trace. The Hall density is 1/|eR|, from that mean, and counts the carriers only for a single round pocket. ρλ is the resistivity times an equal path, and its mean is that of the mean conductivity. The Hall mobility is the size of the mean R over the mean resistivity, so in an anisotropic metal it mixes directions. It's left out where the anisotropy is extreme, or puts it above the mobility for every choice of axes. The ballistic conductance is per area of the named plane. x lies along a, y in the plane of a and b, and z at right angles to both.", "tests": "Our tests, as shares of a Hall tensor's largest component (or of 0.5e-10 m³/C, if that is more), for assumed scattering: in the main method, finer meshes and sheets moved about 4,000 metals' tensors at 0 K by a median 0.3%, about one in 100 by over 10%, and the worst by 56%. Our own sum over the triangles stands in for the orbits where the usual sheets failed, where ρλ differs over tenfold between directions, or where the tensors at 0 and 295 K lie very far apart. In PBEsol, VASP with BoltzTraP2 repeated 131 cells of up to 8 atoms within a median 2.5% for equal paths and 5% for equal times, though a tenth were over about 20% off, and the worst 73%. The finer settings moved the mean transverse magnetoresistance at 100 T nm by a median 0.3% of itself and up to 20%, where it's over 0.001%. HSE06's k-mesh is twice as coarse as the others', and neither it nor the phonons' meshes were tested.", "lab_check": "Our Hall coefficients missed their lab check, which was fixed beforehand for equal paths. In 15 nonmagnetic compounds at room temperature, two of them silicides and none an aluminide, the main method's differed from the measured ones by a median 59%, with one sign wrong, and 5 of 14 elements' signs were wrong too. For equal times the compounds' differed by 57%, with no sign wrong. With the phonons' own scattering they differed by 39%, with no sign wrong, in the 14 that gave a value. Most of the measurements are of films or were read off figures, and three doubtful ones were left out. Other studies of three of our worst misses, which we looked for only afterwards, differ from those used by up to tenfold and lie nearer to ours, so these figures may overstate our errors up to twofold.", "series": ["Crystals in Pnma with 4 Ni, 4 Sn and 4 X in the primitive cell: Hall coefficients", "Crystals in Pnma with 4 Ni, 4 Sc and 4 X in the primitive cell: Hall coefficients"], "doubts": ["Some of these results are doubtful; see the notes after them."], "with_the_phonons'_scattering": "Its phonons weren't calculated, so its stability is unchecked too.", "Hall_coefficient_at_295_K_for_assumed_scattering_1e-10_m3_C": {"r²SCAN": {"equal_mean_free_paths": {"field along a": 5.54, "field along b": 1.65, "field along c": 3.24, "mean": 3.48}, "equal_relaxation_times": {"field along a": 7.44, "field along b": 0.915, "field along c": 2.5, "mean": 3.62}}, "PBEsol": {"equal_mean_free_paths": {"field along a": 5.35, "field along b": 1.51, "field along c": 3.26, "mean": 3.37}, "equal_relaxation_times": {"field along a": 7.21, "field along b": 0.814, "field along c": 2.43, "mean": 3.49}}, "LAK": {"equal_mean_free_paths": {"field along a": 5.63, "field along b": 1.84, "field along c": 3.28, "mean": 3.58}, "equal_relaxation_times": {"field along a": 7.31, "field along b": 0.956, "field along c": 2.41, "mean": 3.56}}, "HSE06": {"equal_mean_free_paths": {"field along a": 5.75, "field along b": 1.71, "field along c": 3.47, "mean": 3.64}, "equal_relaxation_times": {"field along a": 7.27, "field along b": 0.688, "field along c": 2.41, "mean": 3.45}}, "r²SCAN with spin–orbit coupling": {"equal_mean_free_paths": {"field along a": 5.66, "field along b": 1.85, "field along c": 3.21, "mean": 3.57}, "equal_relaxation_times": {"field along a": 7.54, "field along b": 1.01, "field along c": 2.23, "mean": 3.59}}}, "its_mean_for_equal_paths": {"sign": "All 5 methods with a value have it positive, though they share that assumption.", "range_across_methods_1e-10_m3_C": 0.27, "as_percent_of_their_mean_size": 7.7}, "from_that_mean": {"r²SCAN": {"sign": "as of holes", "Hall_density_1e22_per_cm3": 1.79, "Hall_density_per_atom": 0.323, "Hall_mobility_for_each_nm_of_path_cm2_V_s": 1.96}, "PBEsol": {"sign": "as of holes", "Hall_density_1e22_per_cm3": 1.85, "Hall_density_per_atom": 0.333, "Hall_mobility_for_each_nm_of_path_cm2_V_s": 1.94}, "LAK": {"sign": "as of holes", "Hall_density_1e22_per_cm3": 1.74, "Hall_density_per_atom": 0.313, "Hall_mobility_for_each_nm_of_path_cm2_V_s": 2.0}, "HSE06": {"sign": "as of holes", "Hall_density_1e22_per_cm3": 1.71, "Hall_density_per_atom": 0.308, "Hall_mobility_for_each_nm_of_path_cm2_V_s": 2.06}, "r²SCAN with spin–orbit coupling": {"sign": "as of holes", "Hall_density_1e22_per_cm3": 1.75, "Hall_density_per_atom": 0.314, "Hall_mobility_for_each_nm_of_path_cm2_V_s": 1.99}}, "by_band_in_r²SCAN_for_equal_paths": {"about": "The bands near the Fermi level, upwards in energy, but for those with next to no part. Two that a screw axis sticks together on a face of the zone count as one.", "bands": [{"percent_of_the_conductivity": 9.1, "part_of_the_mean_Hall_coefficient_1e-10_m3_C": 1.59}, {"percent_of_the_conductivity": 50.1, "part_of_the_mean_Hall_coefficient_1e-10_m3_C": 3.5}, {"percent_of_the_conductivity": 40.8, "part_of_the_mean_Hall_coefficient_1e-10_m3_C": -1.6}]}, "magnetoresistance": {"about": "The rise of the resistivity in a field, in % and to no finer than 0.001, for equal paths. It depends only on the field times the path. A mean is over fields and currents along x, y and z. These values have no lab check.", "transverse_mean": {"r²SCAN": {"100 T nm": 1.9, "1000 T nm": 39.0}, "PBEsol": {"100 T nm": 1.9, "1000 T nm": 40.0}, "LAK": {"100 T nm": 1.9, "1000 T nm": 38.0}, "HSE06": {"100 T nm": 1.9, "1000 T nm": 38.0}, "r²SCAN with spin–orbit coupling": {"100 T nm": 2.6, "1000 T nm": 47.0}}, "longitudinal_mean": {"r²SCAN": {"100 T nm": 1.0, "1000 T nm": 19.0}, "PBEsol": {"100 T nm": 1.1, "1000 T nm": 19.0}, "LAK": {"100 T nm": 1.0, "1000 T nm": 18.0}, "HSE06": {"100 T nm": 1.1, "1000 T nm": 19.0}, "r²SCAN with spin–orbit coupling": {"100 T nm": 0.97, "1000 T nm": 15.0}}, "in_r²SCAN_at_100_T_nm": {"field along x": {"current along x": 1.1, "current along y": 0.38, "current along z": 2.6}, "field along y": {"current along x": 1.4, "current along y": 0.21, "current along z": 1.9}, "field along z": {"current along x": 3.6, "current along y": 1.7, "current along z": 1.8}}}, "Fermi_surface": {"r²SCAN": {"rho_lambda_1e-16_ohm_m2": {"along a": 17.6, "along b": 13.3, "along c": 27.0, "mean": 17.7}, "mean_speed_1e5_m_s": 4.73, "ballistic_conductance_1e15_S_m2": {"(001)": 0.318, "(100)": 0.422, "(010)": 0.509, "(110)": 0.481, "(101)": 0.39, "(011)": 0.472, "(111)": 0.455}}, "PBEsol": {"rho_lambda_1e-16_ohm_m2": {"along a": 16.7, "along b": 13.1, "along c": 27.0, "mean": 17.4}, "mean_speed_1e5_m_s": 4.36, "ballistic_conductance_1e15_S_m2": {"(001)": 0.319, "(100)": 0.439, "(010)": 0.516, "(110)": 0.491, "(101)": 0.401, "(011)": 0.479, "(111)": 0.464}}, "LAK": {"rho_lambda_1e-16_ohm_m2": {"along a": 17.7, "along b": 13.3, "along c": 27.6, "mean": 17.9}, "mean_speed_1e5_m_s": 4.86, "ballistic_conductance_1e15_S_m2": {"(001)": 0.313, "(100)": 0.418, "(010)": 0.506, "(110)": 0.478, "(101)": 0.385, "(011)": 0.47, "(111)": 0.451}}, "HSE06": {"rho_lambda_1e-16_ohm_m2": {"along a": 17.0, "along b": 13.7, "along c": 26.5, "mean": 17.7}, "mean_speed_1e5_m_s": 6.04, "ballistic_conductance_1e15_S_m2": {"(001)": 0.324, "(100)": 0.431, "(010)": 0.5, "(110)": 0.478, "(101)": 0.398, "(011)": 0.464, "(111)": 0.452}}, "r²SCAN with spin–orbit coupling": {"rho_lambda_1e-16_ohm_m2": {"along a": 17.9, "along b": 13.3, "along c": 27.6, "mean": 18.0}, "mean_speed_1e5_m_s": 4.66, "ballistic_conductance_1e15_S_m2": {"(001)": 0.312, "(100)": 0.413, "(010)": 0.504, "(110)": 0.478, "(101)": 0.383, "(011)": 0.467, "(111)": 0.452}}}, "at_0_K": {"Hall_coefficient_1e-10_m3_C": {"r²SCAN": {"equal_mean_free_paths": {"field along a": 5.43, "field along b": 1.96, "field along c": 3.59, "mean": 3.66}, "equal_relaxation_times": {"field along a": 7.45, "field along b": 0.978, "field along c": 2.56, "mean": 3.66}}}, "largest_change_of_a_component_with_finer_meshes_and_sheets_in_r²SCAN": {"equal_mean_free_paths": {"1e-10_m3_C": 0.014, "percent_of_the_largest_component": 0.3}, "equal_relaxation_times": {"1e-10_m3_C": 0.007, "percent_of_the_largest_component": 0.1}}}, "copper_calculated_likewise": {"Hall_coefficient_at_295_K_1e-10_m3_C": {"with_the_phonons'_scattering": {"r²SCAN": -0.399, "PBEsol": -0.389, "RPBE": -0.477}, "equal_mean_free_paths": {"r²SCAN": -0.357, "PBEsol": -0.358, "LAK": -0.35, "HSE06": -0.375}, "equal_relaxation_times": {"r²SCAN": -0.452, "PBEsol": -0.453, "LAK": -0.444, "HSE06": -0.472}}, "transverse_magnetoresistance_at_100_T_nm_percent": {"r²SCAN": 0.027, "PBEsol": 0.027, "LAK": 0.027, "HSE06": 0.028}}, "structure_in_r²SCAN": {"conventional_cell": {"lengths_A": [6.6724, 4.3484, 7.4424], "angles_deg": [90.0, 90.0, 90.0]}, "primitive_vectors_A": [[6.6724, 0.0, 0.0], [0.0, 4.3484, 0.0], [0.0, 0.0, 7.4424]], "fractional_sites": [["Sc", 0.0117, 0.25, 0.2091], ["Sc", 0.4883, 0.75, 0.7091], ["Sc", 0.9883, 0.75, 0.7909], ["Sc", 0.5117, 0.25, 0.2909], ["Ni", 0.2968, 0.25, 0.9187], ["Ni", 0.2032, 0.75, 0.4187], ["Ni", 0.7032, 0.75, 0.0813], ["Ni", 0.7968, 0.25, 0.5813], ["Sn", 0.1992, 0.25, 0.589], ["Sn", 0.3008, 0.75, 0.089], ["Sn", 0.8008, 0.75, 0.411], ["Sn", 0.6992, 0.25, 0.911]]}, "notes_on_the_results": {"doubts": ["In HSE06 the program warned of a possible lower state, with a gap or unpaired spins, though true metals can get that warning too. None was searched for.", "In r²SCAN its ρλ differs 2-fold between directions, so a polycrystal's Hall coefficient can lie far from this mean."]}, "run_times": ["r²SCAN relaxation of the crystal, with a search for lower electronic states, in our DFT code (12 atoms): 270 s on 32 vCPUs (AMD EPYC 9755).", "r²SCAN Fermi sheets at 295 K, with their orbits in a magnetic field, in our DFT code (12 atoms): 586 s on 16 vCPUs (Intel Xeon).", "r²SCAN Fermi sheets at 0 K, with their orbits in a magnetic field, in our DFT code, 2 runs (12 atoms): 86 to 308 s each on 16 vCPUs (Intel Xeon).", "PBEsol Fermi sheets at 295 K, with their orbits in a magnetic field, in our DFT code (12 atoms): 278 s on 16 vCPUs (Intel Xeon).", "LAK Fermi sheets at 295 K, with their orbits in a magnetic field, in our DFT code (12 atoms): 181 s on 16 vCPUs (Intel Xeon).", "HSE06 Fermi sheets at 295 K, with their orbits in a magnetic field, in our DFT code (12 atoms): 565 s on 16 vCPUs (Intel Xeon).", "r²SCAN with spin–orbit coupling Fermi sheets at 295 K, with their orbits in a magnetic field, in our DFT code, in which at least one calculation stopped for want of memory: 815 s on 16 vCPUs (AMD EPYC).", "r²SCAN with spin–orbit coupling Fermi sheets at 295 K, with their orbits in a magnetic field, in our DFT code (12 atoms): 130 s on 16 vCPUs (Intel Xeon).", "r²SCAN with spin–orbit coupling Fermi sheets at 295 K, for the sum over their triangles, in our DFT code (12 atoms): 171 s on 16 vCPUs (Intel Xeon)."]}